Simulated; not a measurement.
{"formula": "MgCu2Ga3", "space_group": "Immm", "property": "optical response and colour of a metal", "method": {"name": "r²SCAN", "program": "dft", "known_error": "In our tests on 21 metals, its reflectance near 633 nm missed the measured one by 4 percentage points in the median, but by 19 to 28 in copper, TiN and AuAl₂, and in an earlier test by 38 in VN."}, "notes": ["The spectrum is that of independent particles, without local fields or spin–orbit coupling. The free electrons' damping isn't calculated, but taken as 0.1 eV. The transitions between bands are smeared by 0.1 eV, and their lifetimes, which would smooth peaks and dips, are left out.", "A reflectance is a flat surface's at normal incidence, and the colour is that of its mirror reflection in daylight. They and ε are means over polarisations. The film is free-standing and has that mean ε, and the sunlight is AM1.5G. The sphere is far smaller than the wavelength, and a value for a range is a mean over photon energy.", "r²SCAN puts the filled d bands of Cu too high, so any transitions from them begin too low, in a true metal by some tenths of an eV.", "The lowest plasmon is taken as the first energy at which ε₁ rises through zero with an ε₂ under 2, or under 5 if that zero is sharp. The strongest peak of energy loss can lie far higher. Over 8 eV ε₁ often grazes zero, so the plasmon can be many eV wide, and another zero could have counted. Its energy hasn't been tested against measurement."], "structure": {"cell": {"a": 3.887, "b": 7.866, "c": 12.186}, "sites": [["Mg", "4i", 0, 0, 0.376], ["Cu", "4g", 0, 0.3445, 0], ["Cu", "4j", 0.5, 0, 0.203], ["Ga", "4h", 0, 0.3416, 0.5], ["Ga", "8l", 0, 0.2087, 0.1777]], "relaxed_in": "r²SCAN", "starting_structure": "a calculated one from the Alexandria database"}, "values": {"unscreened_plasma_energy_of_free_electrons_eV": 6.09, "least_unscreened_plasma_energy_over_polarisations_eV": 5.21, "polarisation_of_plasmon_and_onset": "along a", "lowest_plasmon_eV": 14.34, "interband_onset_eV": null, "reflectance_percent": {"450 nm": 73, "550 nm": 75, "633 nm": 77, "650 nm": 77}, "permittivity_at_633_nm": {"ε1": -27, "ε2": 29}, "interband_ε2": {"0.5 eV": 102, "0.75 eV": 83, "1 eV": 59, "1.25 eV": 44, "1.5 eV": 41, "2 eV": 27, "3 eV": 13, "5 eV": 5.0}, "plasmonic_quality_−ε1/ε2_at_633_nm": 0.9, "colour_CIELAB": {"L*": 89, "a*": 1, "b*": 2, "C*": 2}, "sunlight_absorbed_by_an_opaque_piece_percent": 24, "daylight_through_a_10_nm_film_percent": 15, "width_of_hyperbolic_range_eV": 0.0, "absorption_of_a_small_sphere_in_water_um2_per_um3": {"400 to 700 nm": 9.3, "700 to 1350 nm": 2.6}, "mean_interband_ε2_from_800_to_2500_nm": 63}, "ground_state": {"method": "r²SCAN", "program": "dft", "energy_above_hull_meV_per_atom": 57, "magnetic_order": "none"}, "notes_on_the_results": {"notes": ["The free electrons' plasma energy is 6.09 eV (7.2 along a, 5.2 along b and 5.7 along c). The plasmon is given for light polarised along a, where the crystal conducts best. With the transitions between bands, the lowest plasmon lies at 14.34 eV, where that polarisation's ε₁ rises through zero and ε₂, with the free electrons' part, is 0.44.", "For light polarised along a, the ε₂ of the transitions between bands is already over 1 at 0.3 eV, the lowest energy that is looked at, so no onset is given. A clear window, in which it stays under 1 just above the plasmon, is looked for only where the plasmon lies under 5 eV.", "At 633 nm, by axis, ε is −25 + 25i along a, −15 + 31i along b and −39 + 32i along c. Depending on the polarisation, it reflects 78% along a, 70% along b and 83% along c, a contrast of 12 points by the unrounded values.", "The absorption of a small sphere of it in water has no strong, clear peak between 0.5 and 5 eV, but rises to 88 μm² per μm³ by 5 eV. The sphere's plasmon needs ε₁ near −3.5 and a small ε₂."]}, "run_times": {"this_property": ["r²SCAN single point with independent-particle optics (12 atoms, 324 k-points, 162-point k-mesh for the optics, 146 bands, k·p interpolation between the k-points): 1.9 min on 4 vCPUs (AMD EPYC)."]}}